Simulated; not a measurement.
{"material": "CoSi on ZnSe(110)", "family": "semiconductors under one contact", "design": {"semiconductor": "ZnSe", "face": "(110)", "contact": "CoSi"}, "name": "CoSi on ZnSe(110)", "semiconductor": "ZnSe", "semiconductor_face": "(110)", "contact": "CoSi", "contact_structure": "FeSi type", "contact_space_group": "P2_13", "spin": "none, so any magnetic order is left out", "terminating_element": null, "segregated_element": null, "method": "Periodic cells of alternating semiconductor and contact, each with two interfaces and its own orientation of the contact, which takes the strain. The learned potential PET-MAD chose each cell's endings and arrangement. Our DFT code then relaxed all but the semiconductor's middle in r²SCAN (PAW, 480 eV). A barrier joins r²SCAN's Fermi level to the bulk's HSE06 band edges through the electrostatic potential in that middle, with spin–orbit coupling in the valence edge. It and the interface energy are means of the cell's two interfaces. The interface energy is against the bulk semiconductor and the strained contact, whose strain energy is the learned potential's, at the chemical potentials given, which are in the middle of any range that is left free, and against the pure element for any added atoms. That with no reservoir has each cell at the potentials that favour it least, of those that the two crystals allow. A relaxation has settled once its forces are under 0.12 eV/Å and the next step promises under 0.03 eV, or once they are under 0.35 eV/Å and two steps have gained under 0.03 eV.", "check_against_measurements": {"summary": "The calculated electron barriers were compared with 84 published values, for cleanly laid metals and a few silicides on 16 semiconductors, and their difference between two semiconductors under one contact was 0.42 eV off (root mean square), or 0.38 eV without two partly finished cases. Diamond, SiC, GaN and ZnO were then set aside, as their barriers had been 0.6 to 1.2 eV off in separate checks of changing the contact, and on the other eleven it was 0.30 eV off, against 0.58 eV for predicting none, with barriers that were 0.16 eV too low on average, and nearly 0.4 eV on ZnS, ZnTe and CdTe. The difference between two contacts on one III–V crystal was worse than predicting none, and so was that between two nitrides or other such compounds on Si or Ge. On Ge, counting a later comparison, six of the seven contacts that were calculated under 0.35 eV measure 0.49 to 0.60. The ordered alloys, InAs, GaSb, AlSb, AlP, BP, BAs, BeTe, CdSe, the polar faces of CdS, compound contacts on any of these but Si and Ge, hole barriers, interface energies and the effect of changing the face are unchecked.", "properties": {"electron barrier": {"bar": "missed, with an error in a change of 0.42 eV, against a bar of 0.40 and 1.50 for predicting no change, once two partly finished cases are counted", "least_change_taken_as_resolved": "0.45 eV"}}, "failed": {"a barrier's change between two contacts on one III–V crystal": "an error in a change of 0.22 eV, against a bar of 0.40 and 0.17 for predicting no change", "a barrier's change between two nitrides or other such compounds on Si or Ge": "an error in a change of 0.36 eV, against a bar of 0.40 and 0.26 for predicting no change"}}, "notes": ["every interface is clean and at 0 K; the search lets the outer 3 to 4 Å of each crystal mix, which for a reactive metal can take up most or all of the contact, as that may be only 11 Å thick", "the search is short and can miss the lowest arrangement, and the barriers have no image lowering or band bending", "the k-mesh is shifted to leave out the zone's centre, so states at a band's very edge aren't sampled; a negative barrier means that the Fermi level lies in the band, and its size is rough", "VASP supplied the band edges' small steps from the k-mesh to the true extrema, and the spin–orbit shift"], "electron_barrier_eV": 0.97, "hole_barrier_eV": 1.32, "hse06_band_gap_eV": 2.29, "interface_energy_J_per_m2": 1.96, "interface_energy_with_no_reservoir_J_per_m2": 1.99, "values_are": "means over the cells", "cells_without_a_result": 0, "barrier_standard_error_eV": 0.1, "barrier_standard_error_is": "from the 0.14 eV by which such a contact's cells usually scatter", "chemical_potentials_against_the_elements_eV": {"Zn": -0.85, "Se": -0.85, "Co": -0.49, "Si": -0.49}, "cells": [{"contact_face": "(100)", "contact_strains_percent": [2.2, -3.6], "area_angstrom2": 113.5, "formula": "Co72Se65Si72Zn65", "electron_barrier_eV": 1.0, "hole_barrier_eV": 1.29, "interface_energy_J_per_m2": 1.93, "k_mesh": [4, 2, 1], "largest_force_eV_per_angstrom": 0.08, "relaxation_settled": true, "thickest_mixed_layer_angstrom": 0.0, "contact_atoms": 144, "contact_atoms_over_3.6_angstrom_from_the_semiconductors": 102, "structure_from_the_learned_potential": {"lattice_angstrom": [[-8.015, 5.667, 0.0], [-4.007, -11.334, 0.0], [2.475, 3.836, 39.967]], "species": ["Co", "Co", "Co", "Co", "Co", "Co", "Si", "Si", "Si", "Si", "Si", "Si", "Si", "Si", "Co", "Co", "Si", "Si", "Co", "Si", "Co", "Co", "Si", "Co", "Co", "Co", "Co", "Co", "Co", "Co", "Si", "Si", "Si", "Si", "Si", "Si", "Co", "Co", "Si", "Si", "Si", "Si", "Co", "Co", "Co", "Si", "Co", "Si", "Zn", "Zn", "Zn", "Zn", "Se", "Se", "Se", "Se", "Zn", "Se", "Se", "Se", "Zn", "Se", "Se", "Se", "Zn", "Zn", "Zn", "Zn", "Zn", "Zn", "Zn", "Zn", "Zn", "Se", "Se", "Se", "Se", "Se", "Se", "Se", "Se", "Se", "Se", "Zn", "Zn", "Zn", "Zn", "Zn", "Se", "Se", "Se", "Se", "Se", "Zn", "Zn", "Zn", "Zn", "Zn", "Se", "Se", "Se", "Se", "Se", "Zn", "Zn", "Zn", "Zn", "Zn", "Se", "Se", "Se", "Se", "Se", "Zn", "Zn", "Zn", "Zn", "Zn", "Se", "Se", "Se", "Se", "Se", "Zn", "Zn", "Zn", "Zn", "Zn", "Se", "Se", "Se", "Se", "Se", "Zn", "Zn", "Zn", "Zn", "Zn", "Se", "Se", "Se", "Se", "Se", "Zn", "Zn", "Zn", "Zn", "Zn", "Se", "Se", "Se", "Se", "Se", "Zn", "Zn", "Zn", "Zn", "Zn", "Zn", "Zn", "Zn", "Zn", "Se", "Se", "Se", "Zn", "Se", "Se", "Se", "Zn", "Se", "Se", "Se", "Se", "Zn", "Zn", "Zn", "Zn", "Si", "Co", "Si", "Co", "Co", "Co", "Si", "Si", "Si", "Si", "Co", "Co", "Si", "Si", "Si", "Si", "Si", "Si", "Co", "Co", "Co", "Co", "Co", "Co", "Co", "Co", "Si", "Co", "Co", "Si", "Si", "Si", "Co", "Si", "Si", "Co", "Si", "Si", "Si", "Si", "Si", "Si", "Co", "Co", "Co", "Co", "Co", "Co", "Co", "Co", "Co", "Co", "Co", "Co", "Si", "Si", "Si", "Si", "Si", "Si", "Si", "Si", "Si", "Si", "Si", "Si", "Co", "Co", "Co", "Co", "Co", "Co", "Co", "Co", "Co", "Co", "Co", "Co", "Si", "Si", "Si", "Si", "Si", "Si", "Si", "Si", "Si", "Si", "Si", "Si", "Co", "Co", "Co", "Co", "Co", "Co"], "cartesian_positions_angstrom": [[-7.506, 3.443, -17.181], [-9.498, -2.23, -17.182], [-3.51, -4.103, -17.168], [-5.513, -0.319, -17.145], [-7.497, -6.0, -17.142], [-5.517, -9.776, -17.142], [-3.265, -6.421, -17.103], [-1.27, -0.744, -17.094], [-5.284, -2.638, -17.084], [-7.288, 1.14, -17.09], [-9.28, -4.543, -17.074], [-7.282, -8.311, -17.049], [-1.535, -3.23, -16.313], [-3.524, -8.917, -16.297], [-9.356, 0.192, -16.297], [-11.349, -5.499, -16.274], [-5.509, -5.129, -16.249], [-9.555, -7.009, -16.245], [-3.374, -1.668, -16.245], [-7.56, -1.352, -16.242], [-7.333, -3.585, -16.235], [-5.336, -7.373, -16.233], [-3.536, 0.562, -16.219], [-5.352, 2.099, -16.221], [-0.887, -1.512, -15.025], [-2.839, -7.179, -15.024], [-6.936, 0.381, -14.977], [-8.892, -5.302, -14.966], [-4.874, -3.389, -14.95], [-6.832, -9.082, -14.891], [-5.183, -1.09, -14.784], [-9.132, -3.003, -14.786], [-7.109, -6.771, -14.757], [-3.117, -4.903, -14.747], [-7.137, 2.698, -14.748], [-1.102, 0.73, -14.716], [-11.068, -4.001, -14.216], [-9.132, 1.697, -14.196], [-2.827, -2.498, -14.171], [-6.822, -4.421, -14.1], [-4.763, -8.193, -14.094], [-4.923, 1.301, -14.072], [-5.035, -5.921, -14.077], [-5.08, 3.568, -14.05], [-7.116, -2.157, -14.042], [-8.885, -0.507, -14.012], [-3.179, -0.184, -13.962], [-10.892, -6.222, -13.934], [-2.636, 1.928, -12.397], [-5.512, -2.959, -12.343], [-10.539, -2.804, -12.168], [-1.599, -3.061, -11.987], [-8.232, -1.617, -11.975], [-4.469, -6.888, -11.943], [-7.995, -7.286, -11.935], [-3.604, -1.393, -11.904], [-6.025, 2.776, -11.834], [-7.864, 4.332, -11.735], [-6.041, -4.112, -10.171], [-10.058, -4.139, -10.072], [-8.065, -5.569, -10.145], [-1.974, 1.437, -10.045], [-5.976, 1.253, -9.988], [-1.958, -4.35, -9.978], [-7.984, -0.109, -10.008], [-4.103, -5.556, -9.921], [-3.877, -0.019, -9.846], [-7.97, 5.761, -9.82], [-5.977, 2.811, -8.035], [-6.027, -2.862, -8.046], [-6.057, -8.453, -8.03], [-1.963, -2.871, -8.013], [-10.032, -2.83, -8.013], [-8.037, -7.015, -8.091], [-4.028, -7.073, -8.011], [-8.015, -1.45, -7.983], [-3.99, -1.494, -7.959], [-7.993, 4.211, -7.96], [-6.011, -4.25, -6.011], [-6.011, 1.417, -6.011], [-2.004, -4.25, -6.011], [-6.011, -9.918, -6.011], [-10.018, -4.25, -6.011], [-4.007, 0.0, -6.011], [-8.014, -5.667, -6.011], [0.0, 0.0, -6.011], [-4.007, -5.667, -6.011], [-8.014, 0.0, -6.011], [-4.007, -1.417, -4.007], [-8.014, -7.084, -4.007], [-8.014, 4.25, -4.007], [-4.007, -7.084, -4.007], [-8.014, -1.417, -4.007], [-6.011, -8.501, -4.007], [-6.011, -2.834, -4.007], [-10.018, -2.834, -4.007], [-2.004, -2.834, -4.007], [-6.011, 2.834, -4.007], [-6.011, -9.918, -2.004], [-6.011, -4.25, -2.004], [-10.018, -4.25, -2.004], [-2.004, -4.25, -2.004], [-6.011, 1.417, -2.004], [-4.007, -5.667, -2.004], [-4.007, 0.0, -2.004], [-8.014, 0.0, -2.004], [-4.007, -11.334, -2.004], [-8.014, -5.667, -2.004], [-4.007, -7.084, 0.0], [-4.007, -1.417, 0.0], [-8.014, -1.417, 0.0], [-8.014, 4.25, 0.0], [-8.014, -7.084, 0.0], [-2.004, -2.834, 0.0], [-6.011, -8.501, 0.0], [-6.011, 2.834, 0.0], [-10.018, -2.834, 0.0], [-6.011, -2.834, 0.0], [-2.004, -4.25, 2.004], [-6.011, -9.918, 2.004], [-6.011, 1.417, 2.004], [-10.018, -4.25, 2.004], [-6.011, -4.25, 2.004], [-4.007, -11.334, 2.004], [-4.007, -5.667, 2.004], [-8.014, -5.667, 2.004], [-8.014, 0.0, 2.004], [-4.007, 0.0, 2.004], [-8.014, 4.25, 4.007], [-4.007, -7.084, 4.007], [-8.014, -7.084, 4.007], [-8.014, -1.417, 4.007], [-4.007, -1.417, 4.007], [-10.018, -2.834, 4.007], [-2.004, -2.834, 4.007], [-6.011, -2.834, 4.007], [-6.011, 2.834, 4.007], [-6.011, -8.501, 4.007], [-10.018, -4.25, 6.011], [-2.004, -4.25, 6.011], [-6.011, -4.25, 6.011], [-6.011, 1.417, 6.011], [-6.011, -9.918, 6.011], [-8.014, 0.0, 6.011], [-4.007, -11.334, 6.011], [-4.007, 0.0, 6.011], [-8.014, -5.667, 6.011], [-4.007, -5.667, 6.011], [-3.991, -7.162, 7.952], [-7.993, -1.454, 7.959], [-8.019, -7.118, 7.987], [-8.034, 4.262, 8.015], [-4.03, -1.353, 8.088], [-9.978, -2.866, 8.009], [-2.044, -2.785, 8.028], [-6.025, 2.832, 8.018], [-5.981, -2.858, 8.031], [-6.029, -8.528, 8.046], [-7.966, 0.085, 9.831], [-3.88, -5.682, 9.836], [-0.097, 0.109, 9.927], [-8.011, -5.766, 10.009], [-9.987, -4.336, 9.976], [-5.983, -4.426, 9.97], [-1.966, -4.237, 10.042], [-4.049, 0.089, 10.137], [-6.047, 1.52, 10.081], [-2.034, 1.554, 10.169], [-7.861, -1.373, 11.73], [-5.999, -2.878, 11.784], [-3.604, -7.033, 11.878], [-3.957, -1.647, 11.921], [-8.426, 4.449, 11.953], [-8.251, -7.276, 11.988], [-9.649, -3.057, 11.991], [-6.483, 2.859, 12.188], [-5.491, -8.629, 12.336], [-2.6, -3.774, 12.41], [-6.895, -0.588, 13.929], [-3.183, -5.9, 13.955], [-8.862, -6.191, 14.016], [-5.085, -2.098, 14.029], [-7.061, -7.846, 14.04], [-1.028, -0.272, 14.056], [-2.833, 1.211, 14.086], [-4.909, -4.398, 14.088], [-8.808, 3.096, 14.113], [-10.863, -2.551, 14.179], [-9.115, -3.988, 14.2], [-7.066, 1.637, 14.216], [-7.088, -3.104, 14.682], [-9.057, 0.61, 14.708], [-3.033, -1.235, 14.716], [-11.056, -5.026, 14.74], [-5.057, 2.51, 14.732], [-5.107, -6.892, 14.754], [-2.831, -3.494, 14.903], [-4.859, -9.148, 14.965], [-4.862, 0.283, 14.974], [-6.895, -5.35, 14.984], [-6.852, 4.066, 15.014], [-8.915, -1.59, 15.045], [-8.458, -7.137, 16.203], [-6.445, -1.475, 16.202], [-4.667, -2.906, 16.212], [-4.441, -5.221, 16.223], [-2.411, 0.421, 16.232], [-6.685, -8.587, 16.228], [-2.694, -6.674, 16.241], [-0.654, -1.036, 16.248], [-8.456, 2.303, 16.277], [-6.666, 0.84, 16.286], [-8.682, -4.801, 16.296], [-10.476, -3.35, 16.31], [-4.401, -0.467, 17.052], [-6.417, -6.122, 17.059], [-2.404, -4.244, 17.061], [-6.401, 3.31, 17.078], [-4.414, -9.906, 17.084], [-8.405, -2.35, 17.09], [-2.593, -2.005, 17.141], [-4.605, -7.652, 17.161], [-4.572, 1.776, 17.168], [-6.577, -3.879, 17.173], [-10.596, -5.776, 17.185], [-8.591, -0.106, 17.189], [-9.039, -4.048, 18.444], [-7.029, 1.614, 18.434], [-7.036, -7.819, 18.408], [-3.04, -5.928, 18.425], [-5.026, -2.154, 18.408], [-1.028, -0.274, 18.423], [-8.805, -6.367, 18.457], [-6.797, -0.704, 18.456], [-2.794, 1.194, 18.462], [-10.82, -2.572, 18.476], [-4.802, -4.468, 18.465], [-8.81, 3.08, 18.462], [-11.082, -5.051, 19.29], [-9.078, 0.613, 19.291], [-5.057, 2.499, 19.286], [-5.071, -6.936, 19.288], [-7.06, -3.165, 19.29], [-3.058, -1.278, 19.276], [-6.883, -5.405, 19.361], [-4.874, 0.257, 19.357], [-4.888, -9.176, 19.36], [-8.888, -1.629, 19.366], [-2.879, -3.515, 19.361], [-6.882, 4.036, 19.358], [-10.456, -3.351, 20.613], [-8.446, 2.31, 20.61], [-8.44, -7.135, 20.611], [-4.441, -5.244, 20.621], [-6.431, -1.471, 20.614], [-2.439, 0.422, 20.611], [-8.673, -4.819, 20.667], [-6.667, 0.841, 20.664], [-6.672, -8.591, 20.677], [-2.67, -6.703, 20.679], [-4.663, -2.93, 20.678], [-0.664, -1.041, 20.665], [-8.402, -2.352, 21.488], [-6.401, 3.317, 21.48], [-6.41, -6.122, 21.505], [-2.403, -4.242, 21.499], [-4.402, -0.463, 21.499], [-4.414, -9.896, 21.492], [-10.61, -5.769, 21.524], [-8.598, -0.11, 21.534], [-4.589, 1.78, 21.55], [-4.603, -7.655, 21.56], [-6.586, -3.887, 21.559], [-2.59, -2.001, 21.549]]}, "structure_relaxed_in_r2scan": {"lattice_angstrom": [[-8.015, 5.667, 0.0], [-4.007, -11.334, 0.0], [2.484, 3.824, 39.991]], "species": ["Co", "Co", "Co", "Co", "Co", "Co", "Si", "Si", "Si", "Si", "Si", "Si", "Si", "Si", "Co", "Co", "Si", "Si", "Co", "Si", "Co", "Co", "Si", "Co", "Co", "Co", "Co", "Co", "Co", "Co", "Si", "Si", "Si", "Si", "Si", "Si", "Co", "Co", "Si", "Si", "Si", "Si", "Co", "Co", "Co", "Si", "Co", "Si", "Zn", "Zn", "Zn", "Zn", "Se", "Se", "Se", "Se", "Zn", "Se", "Se", "Se", "Zn", "Se", "Se", "Se", "Zn", "Zn", "Zn", "Zn", "Zn", "Zn", "Zn", "Zn", "Zn", "Se", "Se", "Se", "Se", "Se", "Se", "Se", "Se", "Se", "Se", "Zn", "Zn", "Zn", "Zn", "Zn", "Se", "Se", "Se", "Se", "Se", "Zn", "Zn", "Zn", "Zn", "Zn", "Se", "Se", "Se", "Se", "Se", "Zn", "Zn", "Zn", "Zn", "Zn", "Se", "Se", "Se", "Se", "Se", "Zn", "Zn", "Zn", "Zn", "Zn", "Se", "Se", "Se", "Se", "Se", "Zn", "Zn", "Zn", "Zn", "Zn", "Se", "Se", "Se", "Se", "Se", "Zn", "Zn", "Zn", "Zn", "Zn", "Se", "Se", "Se", "Se", "Se", "Zn", "Zn", "Zn", "Zn", "Zn", "Se", "Se", "Se", "Se", "Se", "Zn", "Zn", "Zn", "Zn", "Zn", "Zn", "Zn", "Zn", "Zn", "Se", "Se", "Se", "Zn", "Se", "Se", "Se", "Zn", "Se", "Se", "Se", "Se", "Zn", "Zn", "Zn", "Zn", "Si", "Co", "Si", "Co", "Co", "Co", "Si", "Si", "Si", "Si", "Co", "Co", "Si", "Si", "Si", "Si", "Si", "Si", "Co", "Co", "Co", "Co", "Co", "Co", "Co", "Co", "Si", "Co", "Co", "Si", "Si", "Si", "Co", "Si", "Si", "Co", "Si", "Si", "Si", "Si", "Si", "Si", "Co", "Co", "Co", "Co", "Co", "Co", "Co", "Co", "Co", "Co", "Co", "Co", "Si", "Si", "Si", "Si", "Si", "Si", "Si", "Si", "Si", "Si", "Si", "Si", "Co", "Co", "Co", "Co", "Co", "Co", "Co", "Co", "Co", "Co", "Co", "Co", "Si", "Si", "Si", "Si", "Si", "Si", "Si", "Si", "Si", "Si", "Si", "Si", "Co", "Co", "Co", "Co", "Co", "Co"], "cartesian_positions_angstrom": [[-7.522, 3.46, -17.173], [-9.507, -2.213, -17.174], [-3.516, -4.085, -17.149], [-5.514, -0.304, -17.14], [-7.504, -5.976, -17.132], [-5.515, -9.762, -17.142], [-3.271, -6.403, -17.115], [-1.277, -0.726, -17.112], [-5.286, -2.624, -17.086], [-7.29, 1.152, -17.102], [-9.287, -4.527, -17.086], [-7.278, -8.294, -17.069], [-1.538, -3.228, -16.321], [-3.522, -8.914, -16.315], [-9.35, 0.193, -16.298], [-11.347, -5.5, -16.271], [-5.505, -5.124, -16.247], [-9.557, -7.004, -16.253], [-3.356, -1.665, -16.225], [-7.557, -1.343, -16.259], [-7.322, -3.581, -16.217], [-5.316, -7.372, -16.238], [-3.528, 0.564, -16.236], [-5.34, 2.104, -16.204], [-0.882, -1.505, -15.03], [-2.827, -7.181, -15.019], [-6.938, 0.386, -14.981], [-8.898, -5.306, -14.966], [-4.874, -3.378, -14.916], [-6.834, -9.074, -14.904], [-5.194, -1.072, -14.806], [-9.127, -3.006, -14.78], [-7.12, -6.771, -14.778], [-3.12, -4.898, -14.755], [-7.148, 2.704, -14.783], [-1.114, 0.739, -14.72], [-11.06, -4.008, -14.232], [-9.127, 1.696, -14.195], [-2.815, -2.495, -14.165], [-6.825, -4.429, -14.11], [-4.745, -8.201, -14.123], [-4.919, 1.308, -14.086], [-5.04, -5.954, -14.086], [-5.074, 3.564, -14.044], [-7.117, -2.168, -14.045], [-8.862, -0.515, -14.033], [-3.178, -0.188, -13.98], [-10.879, -6.244, -13.955], [-2.668, 1.858, -12.424], [-5.515, -2.967, -12.362], [-10.545, -2.803, -12.18], [-1.602, -3.054, -11.994], [-8.254, -1.608, -11.985], [-4.438, -6.89, -11.918], [-7.963, -7.325, -11.89], [-3.629, -1.397, -11.896], [-5.997, 2.734, -11.867], [-7.839, 4.316, -11.756], [-6.061, -4.096, -10.158], [-10.061, -4.15, -10.07], [-8.074, -5.585, -10.143], [-1.97, 1.427, -10.04], [-5.98, 1.246, -9.982], [-1.968, -4.344, -9.974], [-7.998, -0.107, -10.014], [-4.125, -5.547, -9.92], [-3.876, -0.025, -9.837], [-7.972, 5.747, -9.83], [-5.97, 2.812, -8.042], [-6.035, -2.854, -8.042], [-6.054, -8.457, -8.038], [-1.961, -2.87, -8.02], [-10.037, -2.832, -8.023], [-8.031, -7.019, -8.074], [-4.03, -7.069, -8.005], [-8.022, -1.446, -7.978], [-3.99, -1.498, -7.946], [-7.99, 4.208, -7.956], [-6.011, -4.25, -6.011], [-6.011, 1.417, -6.011], [-2.004, -4.25, -6.011], [-6.011, -9.918, -6.011], [-10.018, -4.25, -6.011], [-4.007, 0.0, -6.011], [-8.014, -5.667, -6.011], [0.0, 0.0, -6.011], [-4.007, -5.667, -6.011], [-8.014, 0.0, -6.011], [-4.007, -1.417, -4.007], [-8.014, -7.084, -4.007], [-8.014, 4.25, -4.007], [-4.007, -7.084, -4.007], [-8.014, -1.417, -4.007], [-6.011, -8.501, -4.007], [-6.011, -2.834, -4.007], [-10.018, -2.834, -4.007], [-2.004, -2.834, -4.007], [-6.011, 2.834, -4.007], [-6.011, -9.918, -2.004], [-6.011, -4.25, -2.004], [-10.018, -4.25, -2.004], [-2.004, -4.25, -2.004], [-6.011, 1.417, -2.004], [-4.007, -5.667, -2.004], [-4.007, 0.0, -2.004], [-8.014, 0.0, -2.004], [-4.007, -11.334, -2.004], [-8.014, -5.667, -2.004], [-4.007, -7.084, 0.0], [-4.007, -1.417, 0.0], [-8.014, -1.417, 0.0], [-8.014, 4.25, 0.0], [-8.014, -7.084, 0.0], [-2.004, -2.834, 0.0], [-6.011, -8.501, 0.0], [-6.011, 2.834, 0.0], [-10.018, -2.834, 0.0], [-6.011, -2.834, 0.0], [-2.004, -4.25, 2.004], [-6.011, -9.918, 2.004], [-6.011, 1.417, 2.004], [-10.018, -4.25, 2.004], [-6.011, -4.25, 2.004], [-4.007, -11.334, 2.004], [-4.007, -5.667, 2.004], [-8.014, -5.667, 2.004], [-8.014, 0.0, 2.004], [-4.007, 0.0, 2.004], [-8.014, 4.25, 4.007], [-4.007, -7.084, 4.007], [-8.014, -7.084, 4.007], [-8.014, -1.417, 4.007], [-4.007, -1.417, 4.007], [-10.018, -2.834, 4.007], [-2.004, -2.834, 4.007], [-6.011, -2.834, 4.007], [-6.011, 2.834, 4.007], [-6.011, -8.501, 4.007], [-10.018, -4.25, 6.011], [-2.004, -4.25, 6.011], [-6.011, -4.25, 6.011], [-6.011, 1.417, 6.011], [-6.011, -9.918, 6.011], [-8.014, 0.0, 6.011], [-4.007, -11.334, 6.011], [-4.007, 0.0, 6.011], [-8.014, -5.667, 6.011], [-4.007, -5.667, 6.011], [-3.995, -7.164, 7.941], [-7.993, -1.456, 7.958], [-8.026, -7.115, 7.979], [-8.039, 4.258, 8.006], [-4.03, -1.352, 8.075], [-9.98, -2.864, 8.014], [-2.051, -2.787, 8.031], [-6.029, 2.825, 8.031], [-5.977, -2.855, 8.038], [-6.038, -8.522, 8.039], [-7.967, 0.072, 9.845], [-3.89, -5.69, 9.831], [-0.139, 0.114, 9.911], [-8.022, -5.765, 10.01], [-10.009, -4.349, 9.957], [-5.99, -4.423, 9.974], [-1.973, -4.248, 10.026], [-4.072, 0.085, 10.142], [-6.059, 1.521, 10.089], [-2.06, 1.57, 10.156], [-7.866, -1.391, 11.749], [-5.987, -2.892, 11.817], [-3.624, -7.044, 11.876], [-3.942, -1.66, 11.885], [-8.425, 4.439, 11.942], [-8.247, -7.268, 11.976], [-9.652, -3.106, 12.002], [-6.479, 2.908, 12.211], [-5.522, -8.612, 12.349], [-2.596, -3.807, 12.41], [-6.905, -0.59, 13.949], [-3.193, -5.874, 13.954], [-8.856, -6.172, 14.011], [-5.086, -2.1, 14.037], [-7.073, -7.828, 14.047], [-1.036, -0.261, 14.059], [-2.833, 1.22, 14.101], [-4.92, -4.389, 14.099], [-8.805, 3.116, 14.132], [-10.86, -2.534, 14.172], [-9.114, -3.961, 14.198], [-7.07, 1.655, 14.212], [-7.087, -3.121, 14.727], [-9.058, 0.613, 14.713], [-3.037, -1.228, 14.718], [-11.043, -5.019, 14.722], [-5.047, 2.504, 14.721], [-5.109, -6.882, 14.758], [-2.836, -3.492, 14.891], [-4.843, -9.139, 14.94], [-4.877, 0.277, 14.967], [-6.89, -5.363, 14.994], [-6.843, 4.071, 15.0], [-8.906, -1.589, 15.034], [-8.45, -7.133, 16.184], [-6.439, -1.467, 16.186], [-4.656, -2.903, 16.221], [-4.418, -5.214, 16.211], [-2.391, 0.428, 16.219], [-6.671, -8.58, 16.234], [-2.688, -6.677, 16.253], [-0.643, -1.042, 16.263], [-8.456, 2.306, 16.271], [-6.668, 0.843, 16.286], [-8.686, -4.801, 16.292], [-10.476, -3.335, 16.301], [-4.39, -0.465, 17.052], [-6.412, -6.123, 17.069], [-2.402, -4.237, 17.07], [-6.389, 3.305, 17.075], [-4.409, -9.9, 17.086], [-8.401, -2.354, 17.088], [-2.586, -1.995, 17.134], [-4.606, -7.646, 17.146], [-4.569, 1.78, 17.146], [-6.573, -3.872, 17.154], [-10.592, -5.775, 17.16], [-8.592, -0.1, 17.164], [-9.042, -4.054, 18.453], [-7.036, 1.608, 18.439], [-7.039, -7.827, 18.422], [-3.043, -5.933, 18.439], [-5.033, -2.158, 18.414], [-1.028, -0.276, 18.435], [-8.798, -6.365, 18.47], [-6.796, -0.703, 18.469], [-2.788, 1.198, 18.472], [-10.816, -2.57, 18.489], [-4.796, -4.466, 18.475], [-8.808, 3.085, 18.478], [-11.074, -5.054, 19.288], [-9.072, 0.611, 19.29], [-5.048, 2.497, 19.288], [-5.064, -6.94, 19.294], [-7.052, -3.168, 19.295], [-3.054, -1.276, 19.284], [-6.861, -5.404, 19.354], [-4.856, 0.257, 19.346], [-4.868, -9.178, 19.356], [-8.864, -1.631, 19.356], [-2.861, -3.513, 19.354], [-6.861, 4.032, 19.349], [-10.446, -3.349, 20.633], [-8.439, 2.315, 20.629], [-8.431, -7.128, 20.632], [-4.432, -5.236, 20.638], [-6.427, -1.465, 20.636], [-2.427, 0.431, 20.633], [-8.669, -4.82, 20.676], [-6.664, 0.84, 20.673], [-6.67, -8.593, 20.688], [-2.666, -6.705, 20.683], [-4.663, -2.928, 20.689], [-0.663, -1.04, 20.677], [-8.403, -2.35, 21.493], [-6.4, 3.318, 21.483], [-6.407, -6.12, 21.508], [-2.403, -4.238, 21.5], [-4.4, -0.46, 21.502], [-4.414, -9.895, 21.499], [-10.62, -5.769, 21.535], [-8.606, -0.109, 21.539], [-4.6, 1.777, 21.559], [-4.612, -7.653, 21.568], [-6.594, -3.888, 21.575], [-2.602, -1.994, 21.559]]}}, {"contact_face": "(100)", "contact_strains_percent": [2.2, -3.6], "area_angstrom2": 113.5, "formula": "Co72Se65Si72Zn66", "electron_barrier_eV": 0.94, "hole_barrier_eV": 1.35, "interface_energy_J_per_m2": 1.98, "k_mesh": [4, 2, 1], "largest_force_eV_per_angstrom": 0.065, "relaxation_settled": true, "thickest_mixed_layer_angstrom": 0.0, "contact_atoms": 144, "contact_atoms_over_3.6_angstrom_from_the_semiconductors": 102, "structure_from_the_learned_potential": {"lattice_angstrom": [[-8.015, 5.667, 0.0], [-4.007, -11.334, 0.0], [0.03, -0.554, 40.143]], "species": ["Co", "Co", "Co", "Co", "Co", "Co", "Si", "Si", "Si", "Si", "Si", "Si", "Co", "Si", "Co", "Co", "Si", "Si", "Co", "Si", "Co", "Si", "Co", "Si", "Co", "Co", "Co", "Co", "Co", "Co", "Si", "Si", "Si", "Si", "Si", "Si", "Co", "Co", "Si", "Si", "Si", "Co", "Co", "Co", "Si", "Si", "Co", "Si", "Zn", "Zn", "Zn", "Zn", "Zn", "Se", "Se", "Se", "Se", "Se", "Se", "Se", "Se", "Se", "Zn", "Zn", "Se", "Zn", "Zn", "Zn", "Zn", "Zn", "Zn", "Zn", "Zn", "Se", "Se", "Se", "Se", "Se", "Se", "Se", "Se", "Se", "Se", "Zn", "Zn", "Zn", "Zn", "Zn", "Se", "Se", "Se", "Se", "Se", "Zn", "Zn", "Zn", "Zn", "Zn", "Se", "Se", "Se", "Se", "Se", "Zn", "Zn", "Zn", "Zn", "Zn", "Se", "Se", "Se", "Se", "Se", "Zn", "Zn", "Zn", "Zn", "Zn", "Se", "Se", "Se", "Se", "Se", "Zn", "Zn", "Zn", "Zn", "Zn", "Se", "Se", "Se", "Se", "Se", "Zn", "Zn", "Zn", "Zn", "Zn", "Se", "Se", "Se", "Se", "Se", "Zn", "Zn", "Zn", "Zn", "Zn", "Se", "Se", "Se", "Se", "Zn", "Se", "Zn", "Zn", "Zn", "Zn", "Zn", "Zn", "Zn", "Se", "Zn", "Se", "Se", "Zn", "Se", "Se", "Se", "Se", "Se", "Se", "Se", "Zn", "Zn", "Zn", "Zn", "Zn", "Zn", "Co", "Si", "Si", "Co", "Co", "Si", "Co", "Si", "Si", "Si", "Co", "Co", "Si", "Si", "Si", "Si", "Si", "Si", "Co", "Co", "Co", "Co", "Co", "Co", "Co", "Co", "Co", "Si", "Si", "Co", "Si", "Si", "Co", "Si", "Si", "Co", "Si", "Si", "Si", "Si", "Si", "Co", "Si", "Co", "Co", "Co", "Co", "Co", "Co", "Co", "Co", "Co", "Co", "Co", "Si", "Si", "Si", "Si", "Si", "Si", "Si", "Si", "Si", "Si", "Si", "Si", "Co", "Co", "Co", "Co", "Co", "Co", "Co", "Co", "Co", "Co", "Co", "Co", "Si", "Si", "Si", "Si", "Si", "Si", "Si", "Si", "Si", "Si", "Si", "Si", "Co", "Co", "Co", "Co", "Co", "Co"], "cartesian_positions_angstrom": [[-7.07, 3.976, -17.214], [-5.07, -9.246, -17.21], [-9.081, -1.675, -17.201], [-5.055, 0.197, -17.19], [-3.075, -3.566, -17.182], [-7.071, -5.44, -17.176], [-9.517, -5.662, -17.139], [-3.527, -7.546, -17.121], [-7.515, 0.004, -17.114], [-1.518, -1.884, -17.101], [-3.49, 1.881, -17.096], [-5.531, -3.753, -17.057], [-10.522, -3.71, -16.311], [-6.144, 2.099, -16.3], [-8.486, -7.493, -16.285], [-8.527, 1.948, -16.282], [-8.161, -3.536, -16.274], [-6.176, -7.347, -16.269], [-4.518, -5.585, -16.254], [-0.148, 0.235, -16.261], [-6.498, -1.814, -16.238], [-4.153, -1.656, -16.234], [-2.442, 0.077, -16.234], [-2.191, -5.43, -16.223], [-10.327, -6.021, -15.083], [-4.371, -7.927, -15.059], [-8.36, -0.321, -15.051], [-4.314, 1.519, -15.007], [-2.339, -2.251, -14.993], [-6.383, -4.086, -14.88], [-7.894, 3.648, -14.885], [-9.915, -2.001, -14.855], [-7.942, -5.781, -14.832], [-5.905, -0.121, -14.767], [-3.898, -3.924, -14.753], [-5.91, -9.598, -14.662], [-6.949, 1.742, -14.204], [-9.012, -3.932, -14.196], [-5.35, 3.399, -14.141], [-5.389, -6.027, -14.133], [-11.282, -4.173, -14.098], [-4.968, -2.042, -14.092], [-6.962, -7.701, -14.074], [-3.087, -5.91, -14.058], [-3.267, -0.354, -14.037], [-9.28, 1.489, -14.013], [-0.891, -0.208, -14.032], [-7.432, -2.159, -14.007], [-5.952, -3.487, -12.305], [-5.652, -8.406, -12.139], [-9.916, -3.056, -12.033], [-2.031, -2.802, -12.013], [-6.559, 2.744, -12.01], [-8.116, -7.42, -11.949], [-3.622, -6.95, -11.941], [-4.102, -1.507, -11.927], [-8.282, 4.525, -11.912], [-7.853, -1.786, -11.658], [-2.023, 1.548, -10.102], [-5.947, -4.421, -10.067], [-1.946, -4.242, -10.022], [-6.099, 1.473, -10.001], [-8.019, -5.737, -10.089], [-4.057, 0.153, -10.05], [-10.023, -4.346, -9.965], [-7.995, -0.019, -9.961], [-3.883, -5.69, -9.891], [-0.094, 0.101, -9.87], [-5.992, -2.863, -8.075], [-9.981, -2.872, -8.013], [-2.021, -2.828, -8.017], [-6.031, -8.49, -8.015], [-6.026, 2.867, -7.98], [-4.015, -1.377, -8.084], [-8.024, -7.081, -8.02], [-7.997, -1.453, -7.989], [-8.044, 4.251, -7.981], [-3.98, -7.14, -7.964], [-6.011, -4.25, -6.011], [-6.011, 1.417, -6.011], [-2.004, -4.25, -6.011], [-6.011, -9.918, -6.011], [-10.018, -4.25, -6.011], [-4.007, 0.0, -6.011], [-8.014, -5.667, -6.011], [0.0, 0.0, -6.011], [-4.007, -5.667, -6.011], [-8.014, 0.0, -6.011], [-4.007, -1.417, -4.007], [-8.014, -7.084, -4.007], [-8.014, 4.25, -4.007], [-4.007, -7.084, -4.007], [-8.014, -1.417, -4.007], [-6.011, -8.501, -4.007], [-6.011, -2.834, -4.007], [-10.018, -2.834, -4.007], [-2.004, -2.834, -4.007], [-6.011, 2.834, -4.007], [-6.011, -9.918, -2.004], [-6.011, -4.25, -2.004], [-10.018, -4.25, -2.004], [-2.004, -4.25, -2.004], [-6.011, 1.417, -2.004], [-4.007, -5.667, -2.004], [-4.007, 0.0, -2.004], [-8.014, 0.0, -2.004], [-4.007, -11.334, -2.004], [-8.014, -5.667, -2.004], [-4.007, -7.084, 0.0], [-4.007, -1.417, 0.0], [-8.014, -1.417, 0.0], [-8.014, 4.25, 0.0], [-8.014, -7.084, 0.0], [-2.004, -2.834, 0.0], [-6.011, -8.501, 0.0], [-6.011, 2.834, 0.0], [-10.018, -2.834, 0.0], [-6.011, -2.834, 0.0], [-2.004, -4.25, 2.004], [-6.011, -9.918, 2.004], [-6.011, 1.417, 2.004], [-10.018, -4.25, 2.004], [-6.011, -4.25, 2.004], [-4.007, -11.334, 2.004], [-4.007, -5.667, 2.004], [-8.014, -5.667, 2.004], [-8.014, 0.0, 2.004], [-4.007, 0.0, 2.004], [-8.014, 4.25, 4.007], [-4.007, -7.084, 4.007], [-8.014, -7.084, 4.007], [-8.014, -1.417, 4.007], [-4.007, -1.417, 4.007], [-10.018, -2.834, 4.007], [-2.004, -2.834, 4.007], [-6.011, -2.834, 4.007], [-6.011, 2.834, 4.007], [-6.011, -8.501, 4.007], [-10.018, -4.25, 6.011], [-2.004, -4.25, 6.011], [-6.011, -4.25, 6.011], [-6.011, 1.417, 6.011], [-6.011, -9.918, 6.011], [-8.014, 0.0, 6.011], [-4.007, -11.334, 6.011], [-4.007, 0.0, 6.011], [-8.014, -5.667, 6.011], [-4.007, -5.667, 6.011], [-4.004, -7.188, 7.871], [-4.032, -1.4, 8.001], [-7.987, -7.133, 8.005], [-7.994, 4.267, 8.046], [-1.996, -2.76, 7.953], [-8.047, -1.367, 8.095], [-6.044, -2.79, 7.992], [-6.018, 2.821, 8.048], [-6.009, -8.589, 8.056], [-9.989, -2.899, 8.081], [-4.02, -5.587, 9.652], [-4.084, 0.04, 9.968], [-7.894, -5.708, 9.968], [-2.085, -4.168, 9.956], [-8.05, 0.178, 10.047], [-5.997, -4.201, 9.993], [-1.986, 1.285, 10.044], [-8.014, 5.509, 10.202], [-9.974, -4.421, 10.099], [-5.99, 1.525, 10.156], [-3.953, -7.353, 11.349], [-4.286, -1.229, 12.005], [-7.621, -6.991, 12.02], [-8.088, 3.759, 12.011], [-8.08, -1.433, 12.028], [-2.615, -3.077, 12.104], [-6.062, -2.875, 12.09], [-5.882, -8.793, 12.163], [-5.624, 2.88, 12.261], [-10.037, -3.116, 12.13], [-3.614, -5.555, 12.76], [-4.902, -0.304, 14.153], [-7.333, -0.49, 14.184], [-5.452, -4.284, 14.136], [-7.111, -6.003, 14.168], [-7.017, 3.545, 14.181], [-3.33, 1.352, 14.208], [-9.088, -2.189, 14.194], [-3.466, -8.058, 14.229], [-1.38, -2.393, 14.262], [-9.432, -6.169, 14.266], [-5.074, -9.7, 14.293], [-2.964, -4.032, 14.32], [-6.073, 1.573, 14.797], [-8.119, -4.093, 14.894], [-8.13, 5.376, 14.974], [-10.081, -0.302, 14.956], [-6.103, -7.852, 14.984], [-4.082, -2.21, 15.025], [-10.475, -4.281, 15.074], [-6.432, -2.384, 15.1], [-8.393, 1.385, 15.133], [-4.454, 3.254, 15.14], [-4.45, -6.146, 15.151], [-2.404, -0.516, 15.19], [-6.322, -4.658, 16.329], [-4.305, 1.004, 16.364], [-8.285, -0.869, 16.364], [-5.831, -0.656, 16.379], [-9.862, -2.538, 16.375], [-10.322, -6.535, 16.395], [-7.87, -6.328, 16.39], [-7.837, 3.122, 16.401], [-4.281, -8.415, 16.421], [-1.851, 1.245, 16.432], [-3.851, -4.423, 16.43], [-2.262, -2.764, 16.444], [-7.245, -2.788, 17.216], [-11.248, -4.662, 17.24], [-5.242, 2.867, 17.237], [-9.226, 0.986, 17.248], [-5.239, -6.553, 17.25], [-8.904, -4.505, 17.284], [-3.226, -0.899, 17.267], [-6.876, 1.143, 17.301], [-2.879, -6.394, 17.31], [-6.904, -8.284, 17.317], [-4.905, -2.624, 17.32], [-0.87, -0.733, 17.335], [-5.047, -9.784, 18.582], [-7.039, 3.43, 18.573], [-5.041, -0.347, 18.567], [-3.043, -4.126, 18.584], [-9.049, -2.232, 18.552], [-7.051, -6.003, 18.557], [-3.487, 1.331, 18.618], [-1.472, -2.45, 18.634], [-7.486, -0.561, 18.608], [-5.496, -4.334, 18.617], [-3.481, -8.106, 18.622], [-9.492, -6.22, 18.609], [-6.12, -7.874, 19.456], [-8.118, 5.345, 19.461], [-6.113, 1.558, 19.449], [-4.117, -2.216, 19.464], [-10.124, -0.326, 19.454], [-8.12, -4.099, 19.44], [-2.453, -0.487, 19.507], [-8.458, 1.395, 19.502], [-6.461, -2.377, 19.497], [-4.46, -6.148, 19.501], [-10.462, -4.261, 19.495], [-4.455, 3.294, 19.497], [-4.308, -8.422, 20.756], [-10.308, -6.541, 20.751], [-4.301, 1.009, 20.761], [-2.302, -2.765, 20.765], [-8.311, -0.877, 20.753], [-6.314, -4.65, 20.763], [-1.857, 1.225, 20.825], [-7.867, 3.111, 20.819], [-5.858, -0.672, 20.826], [-3.868, -4.442, 20.837], [-9.873, -2.549, 20.82], [-7.861, -6.33, 20.826], [-11.242, -4.674, 21.646], [-5.227, 2.877, 21.65], [-3.22, -0.9, 21.673], [-9.244, 0.986, 21.661], [-7.232, -2.781, 21.665], [-5.234, -6.554, 21.668], [-6.896, -8.286, 21.694], [-0.886, -0.738, 21.694], [-6.893, 1.151, 21.687], [-4.895, -2.624, 21.712], [-2.894, -6.395, 21.699], [-8.89, -4.503, 21.685]]}, "structure_relaxed_in_r2scan": {"lattice_angstrom": [[-8.015, 5.667, 0.0], [-4.007, -11.334, 0.0], [0.026, -0.556, 40.173]], "species": ["Co", "Co", "Co", "Co", "Co", "Co", "Si", "Si", "Si", "Si", "Si", "Si", "Co", "Si", "Co", "Co", "Si", "Si", "Co", "Si", "Co", "Si", "Co", "Si", "Co", "Co", "Co", "Co", "Co", "Co", "Si", "Si", "Si", "Si", "Si", "Si", "Co", "Co", "Si", "Si", "Si", "Co", "Co", "Co", "Si", "Si", "Co", "Si", "Zn", "Zn", "Zn", "Zn", "Zn", "Se", "Se", "Se", "Se", "Se", "Se", "Se", "Se", "Se", "Zn", "Zn", "Se", "Zn", "Zn", "Zn", "Zn", "Zn", "Zn", "Zn", "Zn", "Se", "Se", "Se", "Se", "Se", "Se", "Se", "Se", "Se", "Se", "Zn", "Zn", "Zn", "Zn", "Zn", "Se", "Se", "Se", "Se", "Se", "Zn", "Zn", "Zn", "Zn", "Zn", "Se", "Se", "Se", "Se", "Se", "Zn", "Zn", "Zn", "Zn", "Zn", "Se", "Se", "Se", "Se", "Se", "Zn", "Zn", "Zn", "Zn", "Zn", "Se", "Se", "Se", "Se", "Se", "Zn", "Zn", "Zn", "Zn", "Zn", "Se", "Se", "Se", "Se", "Se", "Zn", "Zn", "Zn", "Zn", "Zn", "Se", "Se", "Se", "Se", "Se", "Zn", "Zn", "Zn", "Zn", "Zn", "Se", "Se", "Se", "Se", "Zn", "Se", "Zn", "Zn", "Zn", "Zn", "Zn", "Zn", "Zn", "Se", "Zn", "Se", "Se", "Zn", "Se", "Se", "Se", "Se", "Se", "Se", "Se", "Zn", "Zn", "Zn", "Zn", "Zn", "Zn", "Co", "Si", "Si", "Co", "Co", "Si", "Co", "Si", "Si", "Si", "Co", "Co", "Si", "Si", "Si", "Si", "Si", "Si", "Co", "Co", "Co", "Co", "Co", "Co", "Co", "Co", "Co", "Si", "Si", "Co", "Si", "Si", "Co", "Si", "Si", "Co", "Si", "Si", "Si", "Si", "Si", "Co", "Si", "Co", "Co", "Co", "Co", "Co", "Co", "Co", "Co", "Co", "Co", "Co", "Si", "Si", "Si", "Si", "Si", "Si", "Si", "Si", "Si", "Si", "Si", "Si", "Co", "Co", "Co", "Co", "Co", "Co", "Co", "Co", "Co", "Co", "Co", "Co", "Si", "Si", "Si", "Si", "Si", "Si", "Si", "Si", "Si", "Si", "Si", "Si", "Co", "Co", "Co", "Co", "Co", "Co"], "cartesian_positions_angstrom": [[-7.058, 3.971, -17.197], [-5.08, -9.252, -17.212], [-9.08, -1.68, -17.187], [-5.07, 0.194, -17.181], [-3.08, -3.566, -17.178], [-7.072, -5.444, -17.168], [-9.501, -5.668, -17.143], [-3.522, -7.554, -17.138], [-7.509, 0.0, -17.119], [-1.506, -1.89, -17.12], [-3.491, 1.873, -17.115], [-5.529, -3.759, -17.071], [-10.527, -3.718, -16.316], [-6.146, 2.094, -16.299], [-8.469, -7.507, -16.259], [-8.524, 1.944, -16.286], [-8.16, -3.546, -16.279], [-6.166, -7.358, -16.293], [-4.506, -5.602, -16.256], [-0.137, 0.238, -16.274], [-6.498, -1.827, -16.214], [-4.146, -1.651, -16.252], [-2.429, 0.069, -16.236], [-2.183, -5.43, -16.246], [-10.32, -6.032, -15.075], [-4.366, -7.939, -15.061], [-8.365, -0.322, -15.045], [-4.3, 1.52, -15.007], [-2.331, -2.252, -14.998], [-6.369, -4.083, -14.86], [-7.895, 3.646, -14.896], [-9.932, -1.999, -14.876], [-7.944, -5.76, -14.851], [-5.895, -0.111, -14.809], [-3.91, -3.907, -14.808], [-5.906, -9.598, -14.678], [-6.972, 1.723, -14.177], [-9.036, -3.944, -14.198], [-5.364, 3.386, -14.145], [-5.396, -6.041, -14.169], [-11.29, -4.188, -14.103], [-4.97, -2.041, -14.102], [-6.971, -7.704, -14.075], [-3.108, -5.898, -14.056], [-3.26, -0.368, -14.047], [-9.316, 1.484, -14.052], [-0.896, -0.214, -14.036], [-7.479, -2.178, -14.031], [-5.985, -3.479, -12.338], [-5.675, -8.352, -12.128], [-9.909, -3.105, -12.057], [-2.005, -2.8, -11.994], [-6.558, 2.732, -12.002], [-8.138, -7.433, -11.929], [-3.615, -6.966, -11.934], [-4.069, -1.465, -11.941], [-8.274, 4.529, -11.907], [-7.859, -1.771, -11.674], [-2.016, 1.56, -10.084], [-5.936, -4.419, -10.084], [-1.95, -4.239, -9.989], [-6.094, 1.459, -9.985], [-8.014, -5.74, -10.103], [-4.04, 0.16, -10.037], [-10.012, -4.346, -9.948], [-7.997, -0.024, -9.966], [-3.879, -5.7, -9.897], [-0.089, 0.105, -9.864], [-5.989, -2.869, -8.09], [-9.978, -2.867, -8.016], [-2.024, -2.814, -8.005], [-6.03, -8.481, -8.008], [-6.022, 2.87, -7.983], [-4.017, -1.378, -8.073], [-8.021, -7.076, -8.015], [-7.994, -1.456, -7.979], [-8.042, 4.251, -7.97], [-3.976, -7.137, -7.958], [-6.011, -4.25, -6.011], [-6.011, 1.417, -6.011], [-2.004, -4.25, -6.011], [-6.011, -9.918, -6.011], [-10.018, -4.25, -6.011], [-4.007, 0.0, -6.011], [-8.014, -5.667, -6.011], [0.0, 0.0, -6.011], [-4.007, -5.667, -6.011], [-8.014, 0.0, -6.011], [-4.007, -1.417, -4.007], [-8.014, -7.084, -4.007], [-8.014, 4.25, -4.007], [-4.007, -7.084, -4.007], [-8.014, -1.417, -4.007], [-6.011, -8.501, -4.007], [-6.011, -2.834, -4.007], [-10.018, -2.834, -4.007], [-2.004, -2.834, -4.007], [-6.011, 2.834, -4.007], [-6.011, -9.918, -2.004], [-6.011, -4.25, -2.004], [-10.018, -4.25, -2.004], [-2.004, -4.25, -2.004], [-6.011, 1.417, -2.004], [-4.007, -5.667, -2.004], [-4.007, 0.0, -2.004], [-8.014, 0.0, -2.004], [-4.007, -11.334, -2.004], [-8.014, -5.667, -2.004], [-4.007, -7.084, 0.0], [-4.007, -1.417, 0.0], [-8.014, -1.417, 0.0], [-8.014, 4.25, 0.0], [-8.014, -7.084, 0.0], [-2.004, -2.834, 0.0], [-6.011, -8.501, 0.0], [-6.011, 2.834, 0.0], [-10.018, -2.834, 0.0], [-6.011, -2.834, 0.0], [-2.004, -4.25, 2.004], [-6.011, -9.918, 2.004], [-6.011, 1.417, 2.004], [-10.018, -4.25, 2.004], [-6.011, -4.25, 2.004], [-4.007, -11.334, 2.004], [-4.007, -5.667, 2.004], [-8.014, -5.667, 2.004], [-8.014, 0.0, 2.004], [-4.007, 0.0, 2.004], [-8.014, 4.25, 4.007], [-4.007, -7.084, 4.007], [-8.014, -7.084, 4.007], [-8.014, -1.417, 4.007], [-4.007, -1.417, 4.007], [-10.018, -2.834, 4.007], [-2.004, -2.834, 4.007], [-6.011, -2.834, 4.007], [-6.011, 2.834, 4.007], [-6.011, -8.501, 4.007], [-10.018, -4.25, 6.011], [-2.004, -4.25, 6.011], [-6.011, -4.25, 6.011], [-6.011, 1.417, 6.011], [-6.011, -9.918, 6.011], [-8.014, 0.0, 6.011], [-4.007, -11.334, 6.011], [-4.007, 0.0, 6.011], [-8.014, -5.667, 6.011], [-4.007, -5.667, 6.011], [-4.004, -7.197, 7.853], [-4.036, -1.403, 7.985], [-7.985, -7.132, 7.993], [-7.991, 4.27, 8.036], [-1.995, -2.753, 7.949], [-8.048, -1.368, 8.086], [-6.049, -2.784, 7.99], [-6.017, 2.828, 8.044], [-6.011, -8.59, 8.061], [-9.988, -2.906, 8.1], [-4.028, -5.592, 9.638], [-4.089, 0.029, 9.962], [-7.889, -5.714, 9.962], [-2.09, -4.175, 9.927], [-8.046, 0.189, 10.034], [-5.999, -4.2, 9.979], [-1.988, 1.277, 10.024], [-8.013, 5.509, 10.202], [-9.967, -4.422, 10.123], [-5.989, 1.536, 10.14], [-3.946, -7.35, 11.343], [-4.293, -1.235, 11.995], [-7.606, -7.002, 12.001], [-8.106, 3.754, 11.983], [-8.081, -1.398, 12.02], [-2.606, -3.094, 12.092], [-6.084, -2.881, 12.115], [-5.858, -8.798, 12.151], [-5.612, 2.882, 12.277], [-10.037, -3.103, 12.172], [-3.68, -5.553, 12.786], [-4.911, -0.284, 14.153], [-7.328, -0.497, 14.181], [-5.413, -4.265, 14.185], [-7.101, -5.974, 14.14], [-6.994, 3.571, 14.163], [-3.324, 1.348, 14.216], [-9.082, -2.168, 14.202], [-3.463, -8.054, 14.258], [-1.36, -2.384, 14.244], [-9.413, -6.159, 14.287], [-5.075, -9.691, 14.276], [-2.948, -4.015, 14.312], [-6.097, 1.579, 14.828], [-8.136, -4.066, 14.943], [-8.132, 5.39, 14.998], [-10.1, -0.292, 15.002], [-6.111, -7.836, 15.003], [-4.101, -2.198, 15.036], [-10.476, -4.289, 15.059], [-6.431, -2.377, 15.088], [-8.404, 1.391, 15.123], [-4.464, 3.252, 15.108], [-4.446, -6.151, 15.149], [-2.396, -0.524, 15.179], [-6.313, -4.669, 16.31], [-4.29, 0.992, 16.342], [-8.266, -0.866, 16.351], [-5.834, -0.662, 16.388], [-9.862, -2.537, 16.385], [-10.303, -6.541, 16.377], [-7.871, -6.335, 16.4], [-7.833, 3.121, 16.411], [-4.266, -8.422, 16.416], [-1.849, 1.242, 16.438], [-3.837, -4.427, 16.441], [-2.241, -2.762, 16.416], [-7.245, -2.795, 17.226], [-11.248, -4.669, 17.254], [-5.239, 2.854, 17.245], [-9.227, 0.98, 17.261], [-5.246, -6.564, 17.267], [-8.911, -4.507, 17.261], [-3.231, -0.911, 17.277], [-6.88, 1.141, 17.276], [-2.895, -6.4, 17.305], [-6.908, -8.288, 17.292], [-4.908, -2.633, 17.305], [-0.88, -0.741, 17.321], [-5.062, -9.787, 18.589], [-7.049, 3.435, 18.579], [-5.058, -0.344, 18.571], [-3.05, -4.122, 18.59], [-9.062, -2.226, 18.558], [-7.068, -5.999, 18.567], [-3.486, 1.327, 18.633], [-1.469, -2.454, 18.654], [-7.488, -0.56, 18.626], [-5.496, -4.338, 18.635], [-3.479, -8.114, 18.641], [-9.489, -6.223, 18.628], [-6.122, -7.875, 19.461], [-8.116, 5.346, 19.469], [-6.116, 1.56, 19.457], [-4.12, -2.216, 19.472], [-10.124, -0.325, 19.468], [-8.123, -4.096, 19.45], [-2.455, -0.499, 19.509], [-8.458, 1.386, 19.506], [-6.461, -2.388, 19.495], [-4.46, -6.158, 19.504], [-10.46, -4.274, 19.497], [-4.452, 3.279, 19.494], [-4.299, -8.434, 20.777], [-10.296, -6.554, 20.777], [-4.295, 0.994, 20.786], [-2.296, -2.774, 20.79], [-8.297, -0.89, 20.781], [-6.303, -4.662, 20.787], [-1.862, 1.221, 20.836], [-7.863, 3.109, 20.839], [-5.865, -0.677, 20.844], [-3.871, -4.445, 20.853], [-9.871, -2.553, 20.836], [-7.863, -6.334, 20.84], [-11.246, -4.682, 21.654], [-5.226, 2.866, 21.66], [-3.226, -0.907, 21.683], [-9.248, 0.978, 21.67], [-7.235, -2.792, 21.675], [-5.241, -6.565, 21.674], [-6.9, -8.284, 21.697], [-0.888, -0.734, 21.704], [-6.898, 1.158, 21.697], [-4.9, -2.622, 21.724], [-2.898, -6.393, 21.706], [-8.895, -4.499, 21.697]]}}], "notes_on_the_results": {"notes": ["the search could add or remove atoms at the chemical potentials given, as if from a reservoir, and the interface energy includes what that gained; had the two crystals been their only source, with pure elements left over, the same cells would give 1.99 J/m², or less if those elements reacted in turn", "the calculated gap is 0.2 to 0.4 eV narrower than the measured one"]}, "run_times": ["structure search with the learned potential PET-MAD, 4 runs (206 to 275 atoms): 895 to 1,787 s each on 16 vCPUs (AMD EPYC, Intel Xeon).", "r²SCAN relaxation in our DFT code, 2 runs (274 to 275 atoms): 473 to 602 s each on 60 vCPUs (AMD EPYC).", "r²SCAN single point in our DFT code (274 atoms): 1,201 s on 60 vCPUs (AMD EPYC).", "r²SCAN single point in our DFT code (275 atoms): 537 s on 60 vCPUs (Intel Xeon)."]}